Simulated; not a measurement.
{"formula": "C7H5O2Cl", "space_group": "P2_1", "property": "band gap under pressure", "method": {"name": "r²SCAN+rVV10, from cells of slightly less and more volume with the shape and atoms relaxed, at 0 K", "program": "dft", "known_error": "In our tests of r²SCAN on nine mostly stiff crystals without moments, the gap's dE/d ln V was on average 1.0 eV from the measured one and its dE/dP 7 meV per GPa, though a soft crystal's error per GPa can be many times that."}, "notes": ["Its molecules, chains or layers are only weakly bound to one another, so the modulus, and any slope per GPa, is rough.", "The remaining notes are on the crystal's structure and ground state.", "In a crystal of molecules, the gap in r²SCAN+rVV10 was typically 35 to 45% narrower than by G₀W₀ in our tests."], "caution": "Some of these results are doubtful; see the notes after them.", "structure": {"cell": {"a": 3.701, "b": 5.534, "c": 15.068, "beta": 93.23}, "sites": [["C", "2a", 0.0106, 0, 0.2031], ["C", "2a", 0.0527, 0.0647, 0.2926], ["C", "2a", 0.1258, 0.153, 0.1382], ["C", "2a", 0.2173, 0.2881, 0.316], ["C", "2a", 0.2603, 0.3635, 0.4079], ["C", "2a", 0.2874, 0.3734, 0.1615], ["C", "2a", 0.3358, 0.4417, 0.2493], ["H", "2a", 0.0211, 0.4794, 0.5872], ["H", "2a", 0.117, 0.3298, 0.8151], ["H", "2a", 0.0892, 0.1021, 0.0689], ["H", "2a", 0.396, 0.5385, 0.421], ["H", "2a", 0.4631, 0.6116, 0.2687], ["O", "2a", 0.0662, 0.4107, 0.6473], ["O", "2a", 0.1518, 0.243, 0.4699], ["Cl", "2a", 0.4276, 0.5598, 0.077]], "relaxed_in": "r²SCAN+rVV10", "starting_structure": "a measured one from the Crystallography Open Database"}, "values": {"gap_slope_with_pressure_meV_per_GPa": -65.1, "gap_slope_with_log_volume_eV": 0.86, "least_direct_gap_slope_with_log_volume_eV": 0.36, "hydrostatic_bulk_modulus_GPa": 13.2}, "ground_state": {"method": "r²SCAN+rVV10", "program": "dft", "energy_above_hull_meV_per_atom": 265, "band_gap_eV": 2.64, "magnetic_order": "none"}, "notes_on_the_results": {"notes": ["With 2% less and more volume (steps of 0.02 in ln V), and the shape and atoms relaxed, the pressure changes by +0.28 and −0.24 GPa, which is a bulk modulus of 13.2 GPa. Each 1% of volume changes a by 0.52%, b by 0.32% and c by 0.16%, and the angles too.", "The r²SCAN+rVV10 gap changes by −17 meV when squeezed and by +17 meV when stretched, so dE/d ln V is 0.86 eV and dE/dP is −65.1 meV per GPa.", "The least direct gap changes by −7 meV when squeezed and by +7 meV when stretched, so its dE/d ln V is 0.36 eV and its dE/dP is −27.2 meV per GPa.", "A slope of under 1 eV in the volume is within the method's error, so even its sign is unsure.", "The remaining notes are on the crystal's structure and ground state.", "Its volume ends 7% smaller than in the measured structure from which it began. The calculation leaves out thermal and zero-point expansion."]}, "run_times": {"this_property": ["r²SCAN+rVV10 relaxation in a fixed cell, 9 runs (30 atoms, 140 k-points): from 25 s (3 steps) to 67 s (7 steps) on 16 vCPUs (Intel Xeon), summing to 7.0 min.", "r²SCAN+rVV10 single point with band energies, 3 runs (30 atoms, 30 k-points): from 14 s to 20 s (both of those: bands at 47 k-points) on 16 vCPUs (Intel Xeon), summing to 51 s.", "Together these used 2.1 vCPU-hours."]}}